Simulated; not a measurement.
{"formula": "Sc2S3", "space_group": "R-3m", "property": "band gap", "method": {"name": "HSE06, without phonons or spin–orbit coupling, but for the values that name the coupling", "program": "dft", "known_error": "In our tests on 150 semiconductors to which it gave 1 to 4 eV, HSE06 missed the measured gap by 0.3 eV on average, and was up to about 1 eV too narrow in ionic ones."}, "notes": ["HSE06's band edges were sought on its k-mesh, at points where the ground state's bands lie at or near their edges, and where its own levels pointed to a narrower gap. So a place that symmetry doesn't fix is usually taken from those bands, and is only rough.", "Coordinates of k are in the reciprocal axes of the conventional cell."], "caution": "The crystal's structure or ground state is in some doubt; see the notes after the results.", "structure": {"cell": {"a": 3.714, "c": 28.242}, "sites": [["Sc", "6c", 0, 0, 0.2733], ["S", "3a", 0, 0, 0], ["S", "6c", 0, 0, 0.4366]], "relaxed_in": "r²SCAN+rVV10", "starting_structure": "a calculated one from the Open Quantum Materials Database"}, "values": {"band_gap_eV": 2.61, "gap_type": "indirect", "valence_top_at": "near k = (0.08, 0.08, 0)", "conduction_bottom_at": "zone-boundary point k = (0, 0.5, 1)", "least_direct_gap_eV": 3.26, "least_direct_gap_at": "near k = (0, 0.16, 0.05)", "band_gap_with_spin_orbit_eV": 2.61}, "measured": ["Measured on Sc2S3 (Fddd): band gap 2.8 eV."], "ground_state": {"method": "r²SCAN+rVV10", "program": "dft", "energy_above_hull_meV_per_atom": 90, "band_gap_eV": 2.0, "magnetic_order": "none"}, "notes_on_the_results": {"notes": ["Spin–orbit coupling doesn't change the gap in r²SCAN on this structure, and so is taken not to change HSE06's.", "The remaining notes are on the crystal's structure and ground state.", "The crystal lies 90 meV per atom above another structure of this formula, one from the Materials Project in space group Fddd."]}, "run_times": {"this_property": ["HSE06 single point with band energies (5 atoms, 100 k-points, bands at 5 k-points): 10 s on 16 vCPUs (AMD EPYC).", "r²SCAN single point, 2 runs (5 atoms): 4 s (100 k-points) and 5 s (432 k-points) on 4 vCPUs (AMD EPYC).", "r²SCAN single point with band energies, 2 runs (5 atoms, 100 k-points): 5 s (bands at 81 k-points) and 6 s (bands at 55 k-points) on 4 vCPUs (AMD EPYC).", "r²SCAN+SOC single point with band energies (5 atoms, 100 k-points, with a search for the band edges over many further k-points): 6 s on 16 vCPUs (AMD EPYC).", "Together these used 5.6 vCPU-minutes.", "Of these, the runs added for a study of the band edges with spin–orbit coupling (methods run: r²SCAN, r²SCAN+SOC) used 2.9 vCPU-minutes.", "A calculation may also rest on runs that weren't added for it."]}}